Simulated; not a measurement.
{"formula": "Bi2CoGaO6", "space_group": "Cm", "property": "orbital make-up of the electronic states", "method": {"name": "r²SCAN+U (U = 2.3 eV on Co), with Löwdin's projections of the states", "program": "our DFT code", "known_error": "In our tests on eleven compounds of Cr to Ni, VASP's U, which acts on other orbitals than our DFT code's, gave the d states 1 to 9 points more of the valence edge, in one made the lowest empty state another band's, and moved the d states' centre up by up to 0.4 eV and the anion's p down by up to 0.6 in the five where those were compared, while another choice of orbitals often changes a share by 10 to 60% of itself."}, "notes": ["Our DFT code projects the states on free atoms' orbitals, made orthogonal by Löwdin's method, and our own script averages over energy, so counts and shares are approximate.", "A shell's centre is the mean energy of the middle 80% of its filled states, over all its element's atoms, and its marks are the means around their 10% and 90% points. Its count includes its share of the bonds, so a formally empty shell has one too.", "What a shell has below the lowest energy that is counted, as in the 2s bands of N, O and F, is left out, so its count can be short.", "Energies are from the valence-band top, and states are counted down to −12 eV, or −17 for Bi 6s and Ga 4s. A shell may have gaps between its marks, so its centre is a mean and needn't be a level. Weight in a distant band can pull a mark far out, and the centre too.", "The U lowers the filled states of the shell that it acts on and raises the empty ones, so these figures depend on its size.", "The shares of the highest filled and the lowest empty state are means over any states that are degenerate with them. Those within 0.3 eV can differ, since a flatter band nearby can outweigh that state.", "The rest of the states lies in shells that aren't named, such as most elements' outer s, or in no orbital, as between the atoms. Most metals' empty p shells aren't projected on, so their neighbours' counts and shares take in part of that weight.", "These states are calculated without spin–orbit coupling, which would split Bi 6p.", "The remaining notes are on the crystal's structure and ground state.", "In our tests on oxides, the gap in r²SCAN with a U missed measured ones by 0.5 eV on average, and was about as often too wide as too narrow.", "With spin–orbit coupling a gap in r²SCAN+U is usually too narrow, so it needn't be nearer the real one than the gap without.", "r²SCAN+U can choose the wrong magnetic order, or give one to a crystal that really has none.", "With a U, an order of the d orbitals can distort a crystal far more than it really does."], "caution": "The crystal's structure or ground state is in some doubt; see the notes after the results.", "structure": {"cell": {"a": 7.486, "b": 7.397, "c": 5.933, "beta": 126.72}, "sites": [["Bi", "4b", 0, 0.244, 0], ["Co", "2a", 0.4493, 0, 0.4356], ["Ga", "2a", 0.9373, 0, 0.4269], ["O", "2a", 0.1055, 0, 0.8086], ["O", "2a", 0.1219, 0, 0.2906], ["O", "2a", 0.6218, 0, 0.2796], ["O", "2a", 0.6272, 0, 0.8024], ["O", "4b", 0.3687, 0.2517, 0.2805]], "relaxed_in": "r²SCAN+U (U = 2.3 eV on Co)", "starting_structure": "a calculated one from the Alexandria database"}, "values": {"filled_shells": {"Bi 6s": {"electrons_per_atom": 1.8, "centre_eV": -8.44, "lower_mark_eV": -9.9, "upper_mark_eV": -1.3}, "Bi 6p": {"electrons_per_atom": 1.3, "centre_eV": -3.58, "lower_mark_eV": -5.4, "upper_mark_eV": -1.4}, "Co 3d": {"electrons_per_atom": 6.9, "centre_eV": -4.4, "lower_mark_eV": -6.7, "upper_mark_eV": -1.2}, "Ga 4s": {"electrons_per_atom": 0.5, "centre_eV": -5.86, "lower_mark_eV": -7.5, "upper_mark_eV": -3.7}, "Ga 4p": {"electrons_per_atom": 0.7, "centre_eV": -3.97, "lower_mark_eV": -6.8, "upper_mark_eV": -1.8}, "O 2p": {"electrons_per_atom": 5.0, "centre_eV": -2.77, "lower_mark_eV": -5.9, "upper_mark_eV": -0.8}}, "shares_within_0.3_eV_of_the_valence_band_top_percent": {"O 2p": 76, "Bi 6s": 14, "Bi 6p": 4, "Co 3d": 4, "the rest": 2}, "shares_within_0.3_eV_of_the_conduction_band_bottom_percent": {"Co 3d": 72, "O 2p": 21, "Bi 6p": 3, "the rest": 3}, "shares_of_the_highest_filled_state_percent": {"O 2p": 75, "Bi 6s": 17, "Bi 6p": 5, "Co 3d": 2, "the rest": 1}, "shares_of_the_lowest_empty_state_percent": {"Co 3d": 49, "Bi 6p": 22, "O 2p": 18, "the rest": 10}}, "ground_state": {"method": "r²SCAN+U", "program": "our DFT code", "energy_above_hull_meV_per_atom": 46, "magnetic_order": "antiferromagnetic"}, "notes_on_the_results": {"notes": ["The remaining notes are on the crystal's structure and ground state.", "The crystal's relaxation began in space group R3 with 10 atoms in the primitive cell, and didn't keep that symmetry.", "The electrons with a U may settle in several states, and this is the lowest that a search found in this cell."]}, "run_times": {"this_property": ["Our DFT code, r²SCAN+U single point with density of states (20 atoms, 100 k-points, 800-point k-mesh for the density of states, spin-polarised): 8.6 min on 16 vCPUs (Intel Xeon)."]}}